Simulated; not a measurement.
{"formula": "ZrSe2", "space_group": "P-3m1", "property": "the optical frequencies, with the atoms that move in each", "method": {"name": "lattice dynamics at Γ, starting from the crystal as relaxed in PBE+D3", "program": "our DFT code", "run_in": "PBE+D3", "as_run": ["Our DFT code calculated the vibrations at Γ by perturbation theory in PBE+D3, for the relaxed crystal."], "in_general": "The harmonic frequencies at the zone centre of the primitive cell are calculated in the ground state's own method and magnetic order, for a metal or an insulator. They leave out the longitudinal shift, anharmonicity and the rest of the zone, so they can't show that a crystal is stable. Against 15 or more crystals' measurements, r²SCAN's and HSE06's highest frequency was typically 2 or 3% off, more if soft. Our DFT code gives the force constants, or VASP the forces on displaced atoms, from which our own scripts take them. The scripts impose the crystal's symmetry and the acoustic sum rule, and find the modes."}, "notes": ["Our DFT code calculated the vibrations at Γ by perturbation theory in PBE+D3, for the relaxed crystal."], "structure": {"cell": {"a": 3.736, "c": 6.036}, "sites": [["Zr", "1a", 0, 0, 0], ["Se", "2d", "1/3", "2/3", 0.2648]], "relaxed_in": "PBE+D3", "starting_structure": "a calculated one from the Materials Project"}, "values": {"lowest_optical_vibration_at_Γ_in_cm⁻¹": 108, "highest_vibration_at_Γ_without_the_longitudinal_shift_in_cm⁻¹": 249}, "notes_on_the_results": {"notes": ["Optical vibrations at Γ in cm⁻¹, each with the element that has the largest share of its kinetic energy: 108 (×2, 63% Zr), 144 (×2, 100% Se), 195 (100% Se), 249 (63% Zr).", "Each element's frequency in cm⁻¹, if one of its atoms moved in every primitive cell, all in step, with the other atoms held, as a root mean square over sites and directions: Zr 134 and Se 136. That leaves out the forces between an atom and its own copies, the nearest 3.7 Å away, so an atom that moved alone could be far faster. The root mean square of all the frequencies at Γ, with the three acoustic ones as zero, is 135 cm⁻¹."]}, "run_times": {"this_calculation": ["Our DFT code, PBE+D3 DFPT Γ-point phonons with their ground state (3 atoms, 3,300 k-points): 37 s on 16 vCPUs (AMD EPYC)."]}}